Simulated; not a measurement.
{"material": "amorphous Ta₆₉Al₃₁ oxide", "family": "amorphous high-κ oxides", "design": {"base": "Ta", "second": "Al", "second_percent": 31, "third": null, "third_percent": 0, "fourth": null, "fourth_percent": 0, "nitrogen": 0}, "nominal_atomic_percent": {"Al": 9.72, "O": 68.65, "Ta": 21.63}, "method": "One cell of this glass, which learned potentials quenched from the melt and DFT then relaxed. One cell's values scatter about the glass's. Springs kept the hot anions from pairing. So fast a quench leaves more disorder than a real glass has, and the composition may really crystallise or unmix. VASP then calculated the cells in r²SCAN+rVV10 at one k-point, without spin. A cell counts as relaxed if no force is over 0.15 eV/Å. A learned potential proposes how the ions follow a strain or a field, and directions in which it slides are pinned. That can leave one cell's modulus a fifth too high. The moduli are Voigt's averages, an upper bound. Neighbours are counted within 1.32 times the cation's usual distance to its three nearest anions, and their means are over the cations. The mean bond length averages each kind of bond's median. The formation energy is from the elements' crystals and molecules, whose runs had their own cutoff and k-meshes, with no correction. The electrons' responses are plain r²SCAN's. The spectrum is of independent electrons on a finer mesh, with the empty bands raised by HSE06's shift. Tauc's line is fitted where α is 30,000 to 200,000 per cm, and no gap is given where it ends well below the cells' lowest transitions. The index is at 633 nm, from ε∞ in a finite field, with that spectrum's dispersion.", "check_against_measurements": {"summary": "Against measurements on dense films and bulk glasses of oxides and oxynitrides, this method's mean error, and its root-mean-square error in a change, were: density 1% low and 5% (45 cases); Young's modulus 18% low and 21% (29 cases); index 1% high and 3% (34 cases); dielectric constant κ 3% low and 37% (76 cases); Tauc gap 13% low and 23% (31 cases, and 1 with no value). Over amorphous materials of all sorts, they were 1% high and 2% for 50 bond lengths, and 1% high and 13% for 53 coordination numbers. No formation energy or thermal conductivity was compared.", "properties": {"density": {"bar": "met", "least_change_taken_as_resolved": "12%"}, "Young's modulus": {"bar": "missed, with an error in a change of 21% (23% among films), against a bar of 11% and 64% for predicting no change", "least_change_taken_as_resolved": "26%"}, "refractive index": {"bar": "missed, with an error in a change of 4.1% among films, against a bar of 3.5% and 19% for predicting no change", "least_change_taken_as_resolved": "7%"}, "dielectric constant κ": {"bar": "missed, with an error in a change of 37% (45% among films), against a bar of 15% and 90% for predicting no change", "least_change_taken_as_resolved": "57%"}, "Tauc gap": {"bar": "missed, with an error in a change of 23%, against a bar of 9% and 39% for predicting no change", "least_change_taken_as_resolved": "26%"}, "mean bond length": {"bar": "missed, with an error in a change of 2.7% among films, against a bar of 2% and 22% for predicting no change", "least_change_taken_as_resolved": "4%"}, "mean coordination number": {"bar": "missed, with an error in a change of 13% (15% among films), against a bar of 10% and 69% for predicting no change", "least_change_taken_as_resolved": "17%"}}}, "atoms_in_the_cell": {"Al": 10, "O": 70, "Ta": 22}, "density_g_per_cm3": 6.57, "youngs_modulus_gpa": 88.735, "mean_coordination": 5.312, "mean_bond_length_angstrom": 1.909, "formation_energy_ev_per_atom": -3.069, "bulk_modulus_gpa": 74.397, "shear_modulus_gpa": 34.097, "failures": [], "structure_from_the_learned_potential": {"cubic_cell_side_angstrom": 11.146, "positions_angstrom": {"Al": [[9.446, 0.177, 10.172], [3.392, 11.008, 0.524], [7.907, 1.889, 4.692], [0.05, 3.006, 4.129], [6.357, 9.45, 5.355], [2.252, 4.746, 5.43], [0.043, 3.05, 10.445], [10.414, 5.517, 4.898], [5.552, 6.487, 1.52], [10.274, 0.719, 5.409]], "O": [[8.947, 0.596, 0.627], [9.561, 6.426, 1.31], [1.239, 7.685, 2.809], [5.693, 4.595, 5.672], [6.336, 2.606, 3.849], [10.337, 4.559, 3.267], [10.865, 0.533, 7.05], [4.012, 0.617, 10.201], [6.235, 1.22, 8.406], [3.489, 5.369, 9.598], [10.237, 7.285, 4.39], [10.45, 9.868, 10.599], [4.997, 8.423, 5.846], [0.542, 4.295, 5.272], [3.624, 1.417, 4.045], [3.083, 7.898, 7.837], [6.983, 7.317, 2.091], [4.638, 10.337, 1.578], [5.744, 6.145, 10.954], [2.314, 9.681, 0.207], [5.839, 10.631, 4.219], [10.153, 4.553, 10.424], [2.475, 1.134, 1.461], [9.988, 9.113, 2.217], [9.08, 4.387, 7.703], [0.435, 3.277, 8.627], [10.603, 6.405, 6.693], [6.202, 3.529, 10.973], [7.719, 8.531, 4.771], [0.799, 1.409, 4.869], [3.407, 4.066, 4.346], [5.99, 8.145, 8.838], [4.095, 10.594, 7.737], [2.107, 6.442, 5.616], [1.479, 10.672, 8.986], [8.915, 1.262, 8.834], [1.474, 2.871, 3.04], [7.535, 2.885, 6.167], [6.434, 4.833, 8.334], [4.118, 3.269, 1.446], [8.41, 0.539, 5.943], [8.617, 5.512, 5.295], [6.647, 9.923, 7.056], [9.665, 2.265, 4.606], [1.163, 5.662, 8.364], [1.748, 10.141, 3.62], [11.0, 1.298, 10.14], [9.253, 6.802, 9.095], [2.917, 4.21, 6.949], [8.147, 3.699, 1.654], [0.847, 8.719, 5.801], [3.967, 7.236, 1.598], [5.736, 4.985, 2.394], [1.881, 3.238, 10.621], [10.228, 10.36, 4.419], [7.518, 6.863, 7.11], [1.173, 7.397, 10.99], [4.634, 2.015, 6.531], [4.257, 3.141, 9.12], [8.038, 8.174, 10.728], [2.443, 1.889, 8.058], [11.103, 0.716, 2.453], [7.593, 9.817, 1.807], [8.192, 10.146, 9.153], [11.064, 3.191, 1.082], [1.947, 5.148, 1.55], [8.074, 0.717, 3.282], [9.152, 8.754, 7.251], [6.125, 1.4, 1.55], [0.499, 8.277, 8.534]], "Ta": [[8.819, 7.539, 5.867], [7.734, 0.362, 7.733], [7.934, 8.219, 8.745], [6.181, 3.321, 1.698], [9.768, 4.539, 1.448], [7.325, 4.665, 6.595], [0.743, 1.127, 8.421], [1.967, 0.869, 3.421], [1.355, 7.346, 7.079], [6.182, 10.905, 2.414], [8.477, 8.043, 1.349], [0.924, 9.174, 10.136], [2.313, 3.217, 1.349], [4.769, 2.965, 4.974], [4.696, 8.833, 7.605], [10.3, 5.361, 8.593], [5.327, 4.756, 9.802], [0.278, 8.927, 4.022], [9.481, 11.065, 2.264], [2.427, 4.026, 8.684], [2.153, 6.986, 1.383], [4.333, 1.248, 8.475]]}}, "structure_relaxed_by_dft": {"cubic_cell_side_angstrom": 11.072, "positions_angstrom": {"Al": [[9.421, 0.107, 10.164], [3.332, 10.845, 0.532], [7.841, 1.906, 4.682], [0.043, 3.042, 4.039], [6.235, 9.332, 5.319], [2.26, 4.721, 5.341], [0.052, 3.026, 10.415], [10.301, 5.516, 4.832], [5.555, 6.418, 1.617], [10.256, 0.752, 5.341]], "O": [[8.776, 0.59, 0.616], [9.592, 6.447, 1.253], [1.258, 7.685, 2.752], [5.597, 4.634, 5.675], [6.279, 2.604, 3.849], [10.239, 4.574, 3.233], [0.034, 0.393, 6.822], [4.01, 0.446, 10.123], [6.31, 1.17, 8.42], [3.487, 5.326, 9.407], [10.147, 7.276, 4.321], [10.304, 9.671, 10.622], [4.906, 8.286, 5.828], [0.538, 4.333, 5.195], [3.634, 1.458, 4.01], [2.943, 7.903, 7.904], [7.029, 7.176, 2.193], [4.581, 10.214, 1.607], [5.676, 6.058, 10.973], [2.336, 9.323, 0.358], [5.725, 10.567, 4.248], [10.02, 4.482, 10.336], [2.475, 1.114, 1.395], [9.951, 9.084, 2.212], [9.039, 4.331, 7.587], [0.369, 3.191, 8.559], [10.502, 6.407, 6.626], [6.264, 3.458, 10.845], [7.647, 8.515, 4.722], [0.798, 1.491, 4.735], [3.427, 4.088, 4.241], [5.874, 8.051, 8.818], [4.054, 10.517, 7.626], [2.185, 6.411, 5.627], [1.409, 10.594, 9.109], [9.322, 0.895, 8.536], [1.514, 2.948, 2.979], [7.428, 2.883, 6.14], [6.437, 4.864, 8.31], [4.125, 3.335, 1.267], [8.411, 0.546, 5.918], [8.517, 5.532, 5.24], [6.57, 9.835, 7.006], [9.588, 2.3, 4.573], [1.14, 5.561, 8.235], [1.73, 10.134, 3.554], [10.916, 1.285, 10.251], [9.149, 6.729, 9.03], [2.875, 4.02, 6.812], [8.103, 3.668, 1.627], [0.829, 8.67, 5.731], [4.071, 7.325, 1.707], [5.706, 4.907, 2.469], [1.853, 3.32, 10.521], [10.135, 10.342, 4.34], [7.452, 6.866, 7.06], [1.134, 7.228, 10.807], [4.624, 1.955, 6.536], [4.256, 3.079, 9.077], [7.874, 8.028, 10.7], [2.386, 1.796, 8.175], [10.992, 0.796, 2.376], [7.516, 9.728, 1.833], [8.02, 10.054, 9.224], [0.009, 3.312, 1.107], [2.135, 5.344, 1.438], [7.965, 0.731, 3.281], [9.024, 8.803, 7.242], [5.973, 1.391, 1.569], [0.341, 8.204, 8.451]], "Ta": [[8.771, 7.566, 5.837], [7.724, 0.226, 7.674], [7.818, 8.137, 8.738], [6.142, 3.29, 1.651], [9.691, 4.572, 1.402], [7.252, 4.682, 6.543], [0.596, 1.085, 8.401], [1.989, 0.933, 3.309], [1.302, 7.299, 7.006], [6.102, 10.83, 2.446], [8.428, 7.997, 1.371], [0.844, 9.008, 10.049], [2.309, 3.46, 1.314], [4.73, 2.957, 4.973], [4.592, 8.738, 7.581], [10.227, 5.292, 8.528], [5.307, 4.712, 9.754], [0.276, 8.911, 3.938], [9.388, 11.026, 2.261], [2.419, 3.926, 8.582], [2.272, 7.283, 1.276], [4.345, 1.203, 8.433]]}}, "run_times": ["melt and quench on the learned potential PET-MAD-S 1.6 (with VASP's single points, to correct its pressure), 6 runs (102 atoms): 3,590 to 8,979 s each on 4 vCPUs (AMD EPYC, Intel Xeon).", "r²SCAN+rVV10 relaxation in VASP, 6 runs (102 atoms): 355 to 2,613 s each on 16 vCPUs (AMD EPYC).", "r²SCAN response to a field in VASP, 4 runs (102 atoms): 1,293 to 3,980 s each on 16 vCPUs (AMD EPYC, Intel Xeon).", "r²SCAN response to a field in VASP (again, by damped steps, as the Born charges had missed their sum rule) (102 atoms): 3,971 s on 16 vCPUs (AMD EPYC).", "r²SCAN+rVV10 force constants in VASP, 4 runs (102 atoms): 529 to 843 s each on 16 vCPUs (AMD EPYC, Intel Xeon).", "r²SCAN+rVV10 elastic constants in VASP, 6 runs (102 atoms): 702 to 1,432 s each on 16 vCPUs (AMD EPYC, Intel Xeon).", "HSE06 levels in VASP, 4 runs (102 atoms): 190 to 333 s each on 16 vCPUs (AMD EPYC, Intel Xeon).", "r²SCAN optical spectrum in VASP, 4 runs (102 atoms): 507 to 961 s each on 16 vCPUs (AMD EPYC)."]}